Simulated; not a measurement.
{"series": "N(CH3)2* → CH3N* + CH3*, on the clean faces of conductors", "what_changes": "the face", "about": "These values are gathered from the members' own records, and the series may have further members that aren't given here. A pair of members is compared in the methods that have both. The methods disagree on it if two put it in opposite orders, each by more than any stated margin, and it's otherwise too close to tell if one is within that margin. Signs are counted likewise. A percentage is null where the mean size is within the margin. Agreement between methods doesn't show that they're right.", "quantities": [{"quantity": "the reaction's energy, in eV", "methods_and_checks": ["Plane-wave PAW DFT. rev-vdW-DF2 made the structures and vibrations, from starts that learned potentials proposed, and r²SCAN+rVV10, optB88-vdW and RPBE are single points on those structures. optB88-vdW is close kin to rev-vdW-DF2, so their agreement shows little, and RPBE has no dispersion, so it binds large fragments too weakly. A star marks what is adsorbed. Each fragment is alone in its cell on a clean face, where a film that grows is crowded and rough. Energies are electronic, with no zero-point energy unless they say so. Against 9 binding energies of H, O and small molecules on Ru, Rh and Ir, derived from measurements, the mean absolute error was 0.33 eV (29% of the mean size) in rev-vdW-DF2, 0.49 (43%) in r²SCAN+rVV10, 0.33 (29%) in optB88-vdW and 0.29 (25%) in RPBE. In rev-vdW-DF2, all of them were too strong. RPBE's error is mostly that of NH₃ and two alkanes, which it binds too weakly or not at all. In rev-vdW-DF2, 7 differences between them of over 0.2 eV (0.61 on average) were 25% off, and 100% had the right sign. So rev-vdW-DF2 missed our pass mark (0.2 eV and 25%, with differences under 50% off and 85% right in sign). Trends between faces are barely tested. No measured case had a halogen, a precursor or a large ligand, or was on Mo or a compound."], "members": [{"member": "D0₂₃-ZrAl₃(110)", "rev-vdW-DF2": -0.1, "r²SCAN+rVV10": -0.07, "optB88-vdW": -0.21, "RPBE": -0.07}, {"member": "γ-TiAl(110)", "rev-vdW-DF2": -0.42, "r²SCAN+rVV10": -0.47, "optB88-vdW": -0.47, "RPBE": -0.35}], "agreement": {"margin": 0.05, "all methods but RPBE": {"on_each_member's_sign": {"agree": 2, "disagree": 0}, "on_each_pair's_order": {"agree": 1, "disagree": 0}}, "all methods": {"on_each_member's_sign": {"agree": 2, "disagree": 0}, "on_each_pair's_order": {"agree": 1, "disagree": 0}}, "r²SCAN+rVV10 against rev-vdW-DF2": {"on_each_member's_sign": {"agree": 2, "disagree": 0}, "on_each_pair's_order": {"agree": 1, "disagree": 0}, "mean_difference": -0.01, "mean_absolute_difference_as_percent_of_the_mean_size": 15.4, "mean_absolute_difference_in_changes_between_members_as_percent_of_their_mean_size": 25.0}, "optB88-vdW against rev-vdW-DF2": {"on_each_member's_sign": {"agree": 2, "disagree": 0}, "on_each_pair's_order": {"agree": 1, "disagree": 0}, "mean_difference": -0.08, "mean_absolute_difference_as_percent_of_the_mean_size": 30.8, "mean_absolute_difference_in_changes_between_members_as_percent_of_their_mean_size": 18.8}, "RPBE against rev-vdW-DF2": {"on_each_member's_sign": {"agree": 2, "disagree": 0}, "on_each_pair's_order": {"agree": 1, "disagree": 0}, "mean_difference": 0.05, "mean_absolute_difference_as_percent_of_the_mean_size": 19.2, "mean_absolute_difference_in_changes_between_members_as_percent_of_their_mean_size": 12.5}}}, {"quantity": "the barrier, as the rise from the reactants to the highest of them, the top and the products, in eV", "methods_and_checks": ["Plane-wave PAW DFT. rev-vdW-DF2 made the structures and vibrations, from starts that learned potentials proposed, and r²SCAN+rVV10, optB88-vdW and RPBE are single points on those structures. optB88-vdW is close kin to rev-vdW-DF2, so their agreement shows little, and RPBE has no dispersion, so it binds large fragments too weakly. A star marks what is adsorbed. Each fragment is alone in its cell on a clean face, where a film that grows is crowded and rough. Energies are electronic, with no zero-point energy unless they say so. Against 15 barriers of small molecules on Ru, Rh, Ir and NiAl, derived from measurements (three are those of functionals that match molecular beams, one of them RPBE), the mean absolute error was 0.41 eV (46% of the mean size) in rev-vdW-DF2, 0.50 (55%) in r²SCAN+rVV10, 0.35 (39%) in optB88-vdW and 0.16 (18%) in RPBE. On average rev-vdW-DF2 put the 7 from the gas 0.56 eV (77%) too low, the 5 splittings on the surface 0.29 eV (31%) too low and the 3 recombinations 0.28 eV (22%) too high. In rev-vdW-DF2, 29 differences between them of over 0.2 eV (0.87 on average) were 58% off, and 86% had the right sign. So rev-vdW-DF2 missed our pass mark (0.2 eV and 25%, with differences under 50% off and 85% right in sign). RPBE met it. Trends between faces are barely tested. No measured case had a halogen, a precursor or a large ligand, or was on Mo or a silicide."], "members": [{"member": "D0₂₃-ZrAl₃(110)", "rev-vdW-DF2": 2.13, "r²SCAN+rVV10": 2.31, "optB88-vdW": 2.08, "RPBE": 2.15}, {"member": "γ-TiAl(110)", "rev-vdW-DF2": 1.88, "r²SCAN+rVV10": 1.97, "optB88-vdW": 1.84, "RPBE": 1.95}], "agreement": {"margin": 0.05, "all methods but RPBE": {"on_each_member's_sign": {"agree": 2, "disagree": 0}, "on_each_pair's_order": {"agree": 1, "disagree": 0}}, "all methods": {"on_each_member's_sign": {"agree": 2, "disagree": 0}, "on_each_pair's_order": {"agree": 1, "disagree": 0}}, "r²SCAN+rVV10 against rev-vdW-DF2": {"on_each_member's_sign": {"agree": 2, "disagree": 0}, "on_each_pair's_order": {"agree": 1, "disagree": 0}, "mean_difference": 0.135, "mean_absolute_difference_as_percent_of_the_mean_size": 6.7, "mean_absolute_difference_in_changes_between_members_as_percent_of_their_mean_size": 36.0}, "optB88-vdW against rev-vdW-DF2": {"on_each_member's_sign": {"agree": 2, "disagree": 0}, "on_each_pair's_order": {"agree": 1, "disagree": 0}, "mean_difference": -0.045, "mean_absolute_difference_as_percent_of_the_mean_size": 2.2, "mean_absolute_difference_in_changes_between_members_as_percent_of_their_mean_size": 4.0}, "RPBE against rev-vdW-DF2": {"on_each_member's_sign": {"agree": 2, "disagree": 0}, "on_each_pair's_order": {"agree": 1, "disagree": 0}, "mean_difference": 0.045, "mean_absolute_difference_as_percent_of_the_mean_size": 2.2, "mean_absolute_difference_in_changes_between_members_as_percent_of_their_mean_size": 20.0}}}]}